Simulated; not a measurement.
{"formula": "ZrNi2P2", "space_group": "P-3m1", "property": "altermagnetism and spin splitting", "method": {"name": "r²SCAN", "program": "dft", "known_error": "Its classing of a given order agreed with a second analysis for all 137 antiferromagnets in our tests, so it is as sure as the calculated order and structure."}, "caution": "The crystal's structure or ground state is in some doubt; see the notes after the results.", "values": {"is_altermagnet": false, "largest_spin_moment_within_a_sphere_μB": 0.22}, "structure": {"cell": {"a": 3.69, "c": 6.066}, "sites": [["Zr", "1a", 0, 0, 0], ["Ni", "2d", "1/3", "2/3", 0.3651], ["P", "2d", "1/3", "2/3", 0.7334]], "relaxed_in": "r²SCAN", "starting_structure": "a calculated one from the Alexandria database"}, "ground_state": {"method": "r²SCAN", "program": "dft", "energy_above_hull_meV_per_atom": 9, "magnetic_order": "antiferromagnetic"}, "notes_on_the_results": {"notes": ["In the calculated order, spins are parallel out to 4.56 Å, and opposed in all of the Ni–Ni pairs at 4.91 Å and in none at 5.87 Å. The real crystal's pattern can be another.", "It isn't an altermagnet, since a translation takes one spin's atoms to the other's, which makes the two spins' bands the same at every k-point. None of the orders that were searched is one.", "The remaining notes are on the crystal's structure and ground state.", "Only some starts reach its moments, and DFT often gives such a metal moments that the real one lacks, so this one's may not be real."]}}